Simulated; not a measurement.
{"formula": "Ca9O2F14", "space_group": "P-3", "property": "band gap", "method": {"name": "HSE06, without phonons or spin–orbit coupling, but for the values that name the coupling", "program": "dft"}, "structure": {"cell": {"a": 6.71, "c": 9.316}, "sites": [["Ca", "1a", 0, 0, 0], ["Ca", "2d", "1/3", "2/3", 0.0259], ["Ca", "6g", 0.0464, 0.3489, 0.3385], ["O", "2d", "1/3", "2/3", 0.2572], ["F", "2c", 0, 0, 0.2553], ["F", "6g", 0.043, 0.6878, 0.9088], ["F", "6g", 0.0613, 0.3761, 0.5901]], "relaxed_in": "r²SCAN", "starting_structure": "a calculated one from the Alexandria database"}, "values": {"band_gap_eV": 6.19, "gap_type": "direct", "valence_top_at": "Γ", "conduction_bottom_at": "Γ", "least_direct_gap_eV": 6.19, "band_gap_with_spin_orbit_eV": 6.18}, "ground_state": {"method": "r²SCAN", "program": "dft", "energy_above_hull_meV_per_atom": 44, "band_gap_eV": 5.08, "magnetic_order": "none"}, "notes_on_the_results": {"notes": ["The gap with spin–orbit coupling is HSE06's, less the 0.01 eV that the coupling takes from the gap in r²SCAN on this structure."], "on_the_method": {"known_error": "In our tests on 19 crystals other than halides to which it gave over 6 eV, HSE06 missed the measured gap, mostly an edge of absorption, by 0.65 eV on average, and was usually too narrow."}}, "run_times": {"this_property": ["HSE06 single point with band energies (25 atoms, 18 k-points, bands at 2 k-points): 24 s on 16 vCPUs (AMD EPYC).", "r²SCAN+SOC single point with band energies (25 atoms, 24 k-points, with a search for the band edges over many further k-points): 26 s on 16 vCPUs (AMD EPYC).", "Together these used 13 vCPU-minutes.", "Of these, the runs added for a study of the band edges with spin–orbit coupling (methods run: r²SCAN+SOC) used 6.9 vCPU-minutes.", "A calculation may also rest on runs that weren't added for it."]}}